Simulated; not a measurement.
{"formula": "MnCoRhSb", "space_group": "F-43m", "property": "relaxed structure and formation energy", "method": {"name": "r²SCAN", "program": "dft", "known_error": "On magnetic metals in our tests, it missed measured formation enthalpies by 0.08 eV per atom and volumes by 2% on average. Its competing phases and elements may have used any of our builds. Put on one zero, their energies agreed within 0.13 meV per atom in nine of ten, but about one magnetic run in fifty ended in another state."}, "notes": ["A learned potential took the relaxation's first steps, and DFT finished it. No distortion of lower symmetry was looked for, except any that an order of spins or orbitals brings, so the crystal may be unstable against one.", "The values with spin–orbit coupling rest on a further run, with no atom moved and the spins started along c. All the others leave it out.", "The hull is built from a list of measured and predicted phases of these elements, in the same method. Most of those were relaxed by a learned potential and then loosely by DFT, which in a few left the potential's cell as it was.", "In our tests the cohesive energies of 22 transition metals missed by 0.4 eV per atom on average, and a compound carries its elements' errors in proportion.", "The states at the Fermi level are averaged over about 0.1 eV.", "Our list of phases has no other structure of this formula, so none was compared.", "r²SCAN puts the magnetic metals Cr, Fe and Co too low in energy beside many of their compounds, so one that has been made can seem unstable, most of all where that element is among its competing phases. In our tests, the formation energies of CoSb, Co₂P, Zr₂Co, HfCo₂, FeGe, FeSi and Cr₃Si lay about 0.1 to 0.2 eV per atom above measured ones, but those of Pt's alloys with Cr or Fe (CrPt₃, FePt, FePt₃ and Fe₃Pt) lay about as far below.", "r²SCAN can give a metal moments that are too large, or that the real one lacks, and can choose the wrong order."], "values": {"formation_energy_eV_per_atom": -0.328, "energy_above_hull_meV_per_atom": 49, "cohesive_energy_eV_per_atom": 4.31, "band_gap_eV": 0.0, "states_at_fermi_level_per_eV_per_atom": 0.19, "unenhanced_sommerfeld_coefficient_mJ_per_K2_per_mol_of_atoms": 0.45, "density_g_per_cm3": 9.58, "volume_Å3_per_atom": 14.67, "magnetic_order": "ferromagnetic", "kind_of_order_is_decided_in_this_method": true, "net_moment_μB_per_formula_unit": 6.0, "formation_energy_with_spin_orbit_eV_per_atom": -0.322, "band_gap_with_spin_orbit_eV": 0.0, "states_at_fermi_level_with_spin_orbit_per_eV_per_atom": 0.19, "dimensions_of_bonding": 3, "is_polar": false, "nearest_neighbours_Å": {"Co–Sb": 2.67, "Mn–Co": 2.67, "Mn–Rh": 2.67}, "neighbours": {"Mn": "4 Co at 2.67 Å, 4 Rh at 2.67 Å and 6 Sb at 3.08 Å", "Co": "4 Sb at 2.67 Å, 4 Mn at 2.67 Å and 6 Rh at 3.08 Å", "Rh": "4 Mn at 2.67 Å, 4 Sb at 2.67 Å and 6 Co at 3.08 Å", "Sb": "4 Co at 2.67 Å, 4 Rh at 2.67 Å and 6 Mn at 3.08 Å"}, "lowest_mixture_of_other_formulas": [{"formula": "MnCo2", "space_group": "Cmmm", "share_of_atoms": 0.375, "formation_energy_eV_per_atom": -0.151, "structure_is_from": "our own calculations"}, {"formula": "RhSb2", "space_group": "P2_1/c", "share_of_atoms": 0.281, "formation_energy_eV_per_atom": -0.505, "structure_is_from": "the Materials Project"}, {"formula": "Mn3Rh4Sb", "space_group": "I4/mmm", "share_of_atoms": 0.25, "formation_energy_eV_per_atom": -0.53, "structure_is_by_analogy": true}, {"formula": "MnRhSb", "space_group": "Fm-3m", "share_of_atoms": 0.094, "formation_energy_eV_per_atom": -0.489, "structure_is_by_analogy": true}], "energy_above_that_mixture_meV_per_atom": 49}, "measured": ["Measured on CoRhMnSb (alloy, F-43m): saturation moment per atom 1.375 μB (5 K, SQUID magnetometry)."], "structure": {"cell": {"a": 6.168}, "sites": [["Mn", "4a", 0, 0, 0], ["Co", "4c", 0.25, 0.25, 0.25], ["Rh", "4d", 0.75, 0.75, 0.75], ["Sb", "4b", 0.5, 0.5, 0.5]], "relaxed_in": "r²SCAN", "before_relaxation": {"source": "a calculated one from the Open Quantum Materials Database", "space_group": "F-43m", "cell": {"a": 6.18}, "sites": [["Mn", "4a", 0, 0, 0], ["Co", "4c", 0.25, 0.25, 0.25], ["Rh", "4d", 0.75, 0.75, 0.75], ["Sb", "4b", 0.5, 0.5, 0.5]]}}, "notes_on_the_results": {"notes": ["The formation energy is relative to antiferromagnetic δ-Mn (lower in r²SCAN than its usual form), ferromagnetic fcc Co (lower in r²SCAN than its usual form), fcc Rh and rhombohedral Sb.", "The MnRhSb in the mixture lies 27 meV per atom below a measured form, which is in space group F-43m (COD 1538780)."]}, "run_times": {"relaxation_and_ground_state": ["The learned potential PET-OMat, first guess at the structure, which DFT may not use (4 atoms): 9 s on 4 vCPUs (AMD EPYC).", "r²SCAN single point, 10 runs (spin-polarised): from 6 s (4 atoms, 8×8×8 k-mesh, light settings) to 35 s (16 atoms, 128 k-points, light settings) on 4 vCPUs (AMD EPYC), summing to 2.6 min.", "r²SCAN single point, 3 runs (spin-polarised): from 12 s (8 atoms, 864 k-points) to 29 s (16 atoms, 392 k-points) on 16 vCPUs (AMD EPYC), summing to 57 s.", "r²SCAN relaxation (4 atoms, 9×9×9 k-mesh, spin-polarised, 3 steps): 8 s on 4 vCPUs (AMD EPYC).", "r²SCAN relaxation, 3 runs (spin-polarised): from 10 s (4 atoms, 15×15×15 k-mesh, 4 steps) to 36 s (16 atoms, 200 k-points, 5 steps) on 16 vCPUs (AMD EPYC), summing to 59 s.", "r²SCAN single point with band energies, 2 runs (4 atoms, 15×15×15 k-mesh, spin-polarised): 20 s (bands at 8 k-points) and 27 s (bands at 132 k-points) on 4 vCPUs (AMD EPYC).", "r²SCAN single point with density of states (4 atoms, 13×13×13 k-mesh, spin-polarised): 15 s on 4 vCPUs (AMD EPYC).", "r²SCAN+SOC single point with density of states (4 atoms, 13×13×13 k-mesh): 29 s on 16 vCPUs (AMD EPYC).", "Together these used 54 vCPU-minutes."]}}